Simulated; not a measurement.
{"fragment": "AlF2I", "formula": "AlF2I", "face": "IrAl(110)", "about": "Part of a network of reactions for the thermal atomic layer deposition of IrAl on itself. The slab was cut from the crystal at rev-vdW-DF2's lattice (a = 3.006 Å), and is 6.5 Å thick, with its lowest 50% of atoms held and Al and Ir outermost. In rev-vdW-DF2 it had the lowest surface energy, by only 1 to 3%, of 8 endings of 5 low-index faces that aren't polar, each in its smallest cell, at chemical potentials midway between those of the film's equilibria with its two neighbouring solids. In rev-vdW-DF2's tests of this slab with Cl, CO and an adatom, a finer k-mesh than the energies' moved an energy of adsorption by up to 0.04 eV (2.2%), a wider cell (where the site was the same) by 0.02 eV (1.0%), and more held layers by 0.08 eV (4.1%), where the percentages are of those energies' mean size.", "method": "Plane-wave PAW DFT. rev-vdW-DF2 made the structures and vibrations, from starts that learned potentials proposed, and r²SCAN+rVV10, optB88-vdW and RPBE are single points on those structures. optB88-vdW is close kin to rev-vdW-DF2, so their agreement shows little, and RPBE has no dispersion, so it binds large fragments too weakly. A star marks what is adsorbed. Each fragment is alone in its cell on a clean face, where a film that grows is crowded and rough. Energies are electronic, with no zero-point energy unless they say so. The slab is Al32Ir32, with its lowest 32 atoms held, in a cell of 1.02 nm² by 22.5 Å, with a dipole correction. Its k-mesh is 2×2 shifted for structures and 3×3 for energies, which are extrapolated from a Gaussian smearing of 0.2 eV. Each energy had a search for lower electronic states. rev-vdW-DF2's also tested for a magnet, and the other methods have spin only where it found one. Free molecules and solids were relaxed in rev-vdW-DF2 too, in cells and meshes of their own, and each method has one cutoff for them and the slab. Atoms count as bonded within 1.22 times the sum of their covalent radii plus 0.1 Å, and hollows of different stacking aren't told apart. Wavenumbers are with the slab held still, so by the reduced mass the stretch of a bond to one of its atoms is too low, by up to about half where that atom is much the lighter.", "search": "The learned potential PET-MAD relaxed 112 starts, which were made by docking it at random sites. It then tried 64 changes to the lowest. Another learned potential relaxed 144 more starts. DFT relaxed 5 of the proposed structures.", "known_errors": ["Against 9 binding energies of H, O and small molecules on Ru, Rh and Ir, derived from measurements, the mean absolute error was 0.33 eV (29% of the mean size) in rev-vdW-DF2, 0.49 (43%) in r²SCAN+rVV10, 0.33 (29%) in optB88-vdW and 0.29 (25%) in RPBE. In rev-vdW-DF2, all of them were too strong. RPBE's error is mostly that of NH₃ and two alkanes, which it binds too weakly or not at all. In rev-vdW-DF2, 7 differences between them of over 0.2 eV (0.61 on average) were 25% off, and 100% had the right sign. So rev-vdW-DF2 missed our pass mark (0.2 eV and 25%, with differences under 50% off and 85% right in sign). Trends between faces are barely tested. No measured case had a halogen, a precursor or a large ligand, or was on Mo or a compound.", "In all 26 whole reactions that were checked against tabulated enthalpies (of metal halides, carbonyls and RuO₄), all four methods put the way from the gaseous precursor to the film too far uphill, by a mean 1.6 to 1.9 eV a molecule (47% to 57% of the mean size). Their spread doesn't show this error, and how it's shared among the steps is unknown.", "A random 75 early fragments were searched again, about three times as hard and from another seed. In rev-vdW-DF2 that found a state over 0.1 eV lower (3% of a mean formation energy) in 6 of them, by at most 0.8 eV. The larger ones among them had had about 50 to 65 starts on PET-MAD, where later ones have 112."], "first_starts_that_became_something_else_on_PET-MAD": {"AlF2* + I*": 42, "AlFI* + F*": 1}, "adsorption_energy_eV": {"reaction": "AlF2I(g) → AlF2I*", "rev-vdW-DF2": -2.63, "r²SCAN+rVV10": -2.95, "optB88-vdW": -2.63, "RPBE": -1.71, "range": "1.24 eV, 50% of their mean size (0.32 eV without RPBE)", "signs": "agree"}, "formation_energy_eV": {"reaction": "Al(solid) + 2 HF(g) + HI(g) → AlF2I* + 1.5 H2(g)", "rev-vdW-DF2": -6.01, "r²SCAN+rVV10": -6.42, "optB88-vdW": -6.32, "RPBE": -4.95, "range": "1.47 eV, 25% of their mean size (0.41 eV without RPBE)", "signs": "agree"}, "desorption": {"about": "Whole, by detailed balance with an ideal gas, assuming that every collision sticks with no barrier, on 15 sites a nm². It may react sooner. The adsorbate's atoms vibrate harmonically on a rigid slab, with imaginary modes and those under 50 cm⁻¹ raised to that, which understates the entropy of what is loosely bound.", "°C": [200, 300, 400], "rev-vdW-DF2_zero_point_change_on_adsorbing_eV": 0.02, "free_energy_of_adsorption_at_10_Pa_eV": {"rev-vdW-DF2": [-1.28, -1.01, -0.74], "r²SCAN+rVV10": [-1.6, -1.33, -1.06], "optB88-vdW": [-1.28, -1.01, -0.74], "RPBE": [-0.36, -0.09, 0.18]}, "log10_rate_constant_per_s": {"rev-vdW-DF2": [-9.8, -5.1, -1.9], "r²SCAN+rVV10": [-13.3, -8.0, -4.3], "optB88-vdW": [-9.9, -5.2, -1.9], "RPBE": [0.0, 3.0, 5.0], "range": [13.3, 11.0, 9.3], "range_without_RPBE": [3.5, 2.9, 2.4]}}, "in_rev-vdW-DF2": {"bonded": "Al to 1 Al and 1 Ir; F to 1 Al; I to 1 Ir", "bonds_to_the_slab_Å": {"Al1–Ir(s)": [2.42], "Al1–Al(s)": [2.84], "F3–Al(s)": [1.91], "I4–Ir(s)": [2.8]}, "own_bonds_Å": {"Al1–F2": 1.66, "Al1–F3": 1.81, "Al1–I4": 2.77}, "bader_charge_e": 0.06, "bader_charges_e": {"Al1": 2.29, "F2": -0.87, "F3": -0.95, "I4": -0.4}, "work_function_eV": {"clean": 5.22, "with_it": 5.63}, "d_band_centre_of_the_bonded_atoms_when_clean_eV": -1.69, "largest_move_of_a_slab_atom_Å": 0.27, "wavenumbers_cm-1": "34 41 88 100 117 159 185 211 267 342 506 817", "poses_and_their_eV_above_it_on_the_structures_mesh": [["Al to 1 Al and 1 Ir; F to 1 Al; I to 1 Ir", 0.0], ["Al to 1 Al and 1 Ir; F to 1 Al; I to 1 Ir", 0.07], ["Al to 1 Ir; I to 2 Al and 1 Ir", 0.25]], "structure_Å": "Al1 0.00 0.00 2.16; F2 -0.67 -0.47 3.60; F3 1.76 -0.44 2.13; I4 0.72 2.65 2.54; Al(s) 2.08 -0.35 0.25; Ir(s) -0.61 -0.29 -0.17; Ir(s) 1.20 2.16 -0.17"}, "doubts": ["Some of these results are doubtful; see the notes after them."], "notes_on_the_results": {"doubts": ["It has a pose 0.24 eV lower in rev-vdW-DF2 that counts as broken, though its Al–I distance is only 3.50 Å, so its energy depends on where a bond is taken to end.", "In DFT 2 of its 5 starts didn't stay whole, and the lowest of those became AlF2* + I*, so this minimum may be a high and short-lived one, whose energy is no guide to how strongly the face binds it."]}, "run_times": ["a search for a fragment's poses with the learned potential PET-MAD (68 atoms): 674 s on 16 vCPUs (Intel Xeon).", "relaxations with a learned potential, and not DFT (68 atoms): 22 s on one shared H100.", "rev-vdW-DF2 relaxation of a slab, 6 runs (64 to 68 atoms): 18 to 179 s each on 16 vCPUs (AMD EPYC, Intel Xeon).", "rev-vdW-DF2 single point on a slab, with a search for lower electronic states, 3 runs (64 to 68 atoms): 18 to 214 s each on 16 vCPUs (AMD EPYC).", "r²SCAN+rVV10 single point on a slab, with a search for lower electronic states, 2 runs (64 to 68 atoms): 67 to 425 s each on 16 vCPUs (AMD EPYC, Intel Xeon).", "optB88-vdW single point on a slab, with a search for lower electronic states, 2 runs (64 to 68 atoms): 24 to 29 s each on 16 vCPUs (AMD EPYC).", "RPBE single point on a slab, with a search for lower electronic states, 2 runs (64 to 68 atoms): 18 to 58 s each on 16 vCPUs (AMD EPYC, Intel Xeon).", "rev-vdW-DF2 force constants of an adsorbate by finite differences in the DFT code (68 atoms): 180 s on 16 vCPUs (AMD EPYC)."]}